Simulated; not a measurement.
{"formula": "Cr3RhN", "space_group": "Pm-3m", "property": "surface energy and work function", "of": {"face": "(1 1 0)", "termination": "half a plane of Cr, with CrRhN at 1.41 Å beneath it as cut"}, "method": {"name": "r²SCAN on a slab", "program": "dft", "known_error": "In our r²SCAN tests on four faces of Fe and Ni, work functions were 0.25 to 1.0 eV too low, and Fe's mean surface energy matched measurement; other magnets' are untested."}, "notes": ["The slab was started in the crystal's magnetic order, and no other was tried at the face.", "The surface stress is rough: in our test on one face of a metal, it went from 0.8 to 1.9 N/m with the mesh and the thickness.", "The moments are sizes, for each element's outermost atoms, however deep those lie. Each is within a sphere whose radius is about 0.4 of its atom's shortest bond, so a change in that bond at the face changes the value by that alone.", "The cut leaves half of one plane on each side, and a face that ends in a whole plane can have very different values.", "The cut breaks 37.2 Cr–Cr (2.74 to 2.81 Å), 27.9 Cr–Rh (2.74 to 2.81 Å) and 9.3 Cr–N (1.96 Å) bonds per nm², for the two new faces together.", "The slab is bare and stoichiometric. A learned potential (PET-OMat) chose its cut and starting positions, from which r²SCAN relaxed it, with its middle held. A reconstruction may have been missed, and no other thickness was tried.", "The remaining notes are on the crystal's structure and ground state.", "A non-collinear magnetic order, of which none was calculated, may be lower.", "r²SCAN can give a metal moments that are too large, or that the real one lacks, and can choose the wrong order.", "r²SCAN puts the magnetic metals Cr, Fe and Co too low in energy beside many of their compounds, so this crystal's energy above the hull may be too high."], "caution": "The crystal's structure or ground state is in some doubt; see the notes after the results.", "structure": {"cell": {"a": 3.927}, "sites": [["Cr", "3c", 0, 0.5, 0.5], ["Rh", "1a", 0, 0, 0], ["N", "1b", 0.5, 0.5, 0.5]], "relaxed_in": "r²SCAN", "starting_structure": "a calculated one from the Materials Project", "slab": {"atoms": 40, "thickness_A": 11.2, "surface_cell": {"a": 5.48, "b": 7.85, "gamma": 92.1}}}, "values": {"surface_energy_J_per_m2": 2.33, "work_function_eV": 3.79, "tensile_surface_stress_averaged_over_directions_N_per_m": 1.4, "outer_atoms_move_out_from_slab_middle_A": {"Cr": -0.28}, "moment_within_spheres_of_topmost_atoms_μB": {"Cr": 2.8}, "their_moment_within_spheres_in_the_crystal_μB": {"Cr": 2.32}}, "ground_state": {"method": "r²SCAN", "program": "dft", "energy_above_hull_meV_per_atom": 69, "magnetic_order": "antiferromagnetic"}, "notes_on_the_results": {"notes": ["Another cut of this face gives 2.37 J/m², as the mean of its two sides.", "The remaining notes are on the crystal's structure and ground state.", "In its magnetic order, a distortion strains the crystal by up to 2.6%, which is averaged out in the structure that is given."]}, "run_times": {"this_property": ["The learned potential PET-OMat, first guess at the structure, which DFT may not use (10 atoms): 8 s on 4 vCPUs (AMD EPYC).", "The learned potential PET-OMat, screening and relaxations of candidate slabs, 3 runs (at most 96 atoms): from 51 s (1 face) to 4.1 min (7 faces) on 16 vCPUs (AMD EPYC), summing to 5.9 min.", "r²SCAN relaxation in a fixed cell, 5 runs (spin-polarised, cell with vacuum): from 63 s (30 atoms, 49 k-points, 6 steps) to 9.3 min (60 atoms, 28 k-points, 9 steps) on 16 vCPUs (AMD EPYC), summing to 17 min.", "r²SCAN single point, 9 runs (spin-polarised): from 28 s (10 atoms, 1,500 k-points) to 5.7 min (60 atoms, 60 k-points, cell with vacuum) on 16 vCPUs (AMD EPYC), summing to 20 min.", "Together these used 11 vCPU-hours.", "These runs were for 5 cuts of its faces together."]}}